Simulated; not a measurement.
{"formula": "Y2PdIn8", "space_group": "P4/mmm", "property": "orbital make-up of the electronic states", "method": {"name": "r²SCAN, with Löwdin's projections of the states", "program": "our DFT code", "known_error": "In our tests on 61 crystals, our DFT code and VASP agreed within 0.05 eV on a centre and 1 point on a share nine times in ten, but another choice of orbitals often changes a share by 10 to 60% of itself, and typically moves a centre by 0.1 eV, or by 0.3 for an early metal's d and 0.7 for a metal's p."}, "notes": ["Our DFT code projects the states on free atoms' orbitals, made orthogonal by Löwdin's method, and our own script averages over energy, so counts and shares are approximate.", "A shell's centre is the mean energy of the middle 80% of its filled states, over all its element's atoms, and its marks are the means around their 10% and 90% points. Its count includes its share of the bonds, so a formally empty shell has one too.", "Energies are from the Fermi level, and states are counted down to −12 eV, or −17 for Y 4d, In 5s and In 5p. A shell may have gaps between its marks, so its centre is a mean and needn't be a level. Weight in a distant band can pull a mark far out, and the centre too.", "Densities of states are of both spins, and are converged to about 5%, except beside narrow peaks and in dips. Those at the Fermi level are averaged over about 0.1 eV, so beside a steep edge they take in its tail.", "The rest of the states lies in shells that aren't named, such as most elements' outer s, or in no orbital, as between the atoms. Most metals' empty p shells aren't projected on, so their neighbours' counts and shares take in part of that weight.", "The d shell of Y is wide enough to take in part of the neighbours' states, so its weight in the filled states and at the Fermi level can be too high.", "These states are calculated without spin–orbit coupling, which would split In 5p."], "values": {"filled_shells": {"Y 4d": {"electrons_per_atom": 2.4, "centre_eV": -2.35, "lower_mark_eV": -6.1, "upper_mark_eV": -0.5}, "Pd 4d": {"electrons_per_atom": 9.3, "centre_eV": -3.77, "lower_mark_eV": -5.0, "upper_mark_eV": -2.4}, "In 5s": {"electrons_per_atom": 1.1, "centre_eV": -5.74, "lower_mark_eV": -8.6, "upper_mark_eV": -1.9}, "In 5p": {"electrons_per_atom": 2.0, "centre_eV": -3.3, "lower_mark_eV": -7.4, "upper_mark_eV": -0.8}}, "states_at_the_fermi_level_per_eV_per_atom": 0.38, "mean_states_per_eV_per_atom_in_ranges_from_the_fermi_level": {"−1.5 to 0 eV": 0.4, "−0.3 to 0 eV": 0.37, "0 to 0.3 eV": 0.36, "0 to 1.5 eV": 0.42}, "shares_at_the_fermi_level_percent": {"In 5p": 49, "Y 4d": 24, "In 5s": 19, "Pd 4d": 5, "the rest": 4}, "states_at_the_fermi_level_per_eV_per_atom_of_its_element": {"Y 4d": 0.49, "Pd 4d": 0.19, "In 5s": 0.1, "In 5p": 0.25}}, "structure": {"cell": {"a": 4.663, "c": 12.032}, "sites": [["Y", "2g", 0, 0, 0.3122], ["Pd", "1a", 0, 0, 0], ["In", "2e", 0, 0.5, 0.5], ["In", "2h", 0.5, 0.5, 0.3082], ["In", "4i", 0, 0.5, 0.1258]], "relaxed_in": "r²SCAN", "starting_structure": "a calculated one from the Open Quantum Materials Database"}, "ground_state": {"method": "r²SCAN", "program": "our DFT code", "energy_above_hull_meV_per_atom": 2, "magnetic_order": "none"}, "notes_on_the_results": {"notes": ["Within 1.5 eV of the Fermi level the density of states, per eV and atom and averaged over about 0.1 eV, is highest (0.57) at −1.45 eV. Within 1.5 eV of the Fermi level it is lowest (0.33) at −0.45 eV."]}, "run_times": {"this_property": ["Our DFT code, r²SCAN single point with density of states (11 atoms, 192 k-points, 1,176-point k-mesh for the density of states): 17 s on 16 vCPUs (AMD EPYC)."]}}